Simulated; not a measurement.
{"formula": "TaNb4Sn", "space_group": "C2/m", "property": "Mössbauer parameters", "of": {"nucleus": "119Sn"}, "method": {"name": "r²SCAN", "program": "dft", "known_error": "In our tests its isomer shifts missed 27 measured ones by 0.12 mm/s on average, and its splittings were typically a quarter off, and too large for tin(II)."}, "notes": ["The parameters are for atoms at rest. Velocities are for the γ ray of 23.87 keV. The splitting has the sign of eQVzz, for the excited level's tabulated quadrupole moment Q of −132 mb (Stone, IAEA, INDC(NDS)-0833, 2021).", "The isomer shift is against CaSnO₃ or SnO₂, from the density at the nucleus by a straight line that is fitted to the measured shifts of 27 sites. How well it ranks similar crystals hasn't been tested.", "Spin–orbit coupling is left out, which can move the gradients at and beside Ta and Sn. In our tests it moved some heavy elements' by next to nothing, and Bi's in Bi₂Se₃ by over half."], "structure": {"cell": {"a": 10.142, "b": 3.467, "c": 6.654, "beta": 106.94}, "sites": [["Ta", "2a", 0, 0, 0], ["Nb", "4i", 0.3234, 0, 0.677], ["Nb", "4i", 0.3356, 0, 0.164], ["Sn", "2c", 0, 0, 0.5]], "relaxed_in": "r²SCAN", "starting_structure": "a calculated one from the Alexandria database"}, "values": {"sites": {"Sn": {"isomer_shift_mm_per_s": 1.48, "quadrupole_splitting_mm_per_s": 0.52, "Vzz_1e21_V_per_m2": -6.25, "asymmetry": 0.06, "Vzz_axis": "towards a neighbouring Nb"}}}, "ground_state": {"method": "r²SCAN", "program": "dft", "energy_above_hull_meV_per_atom": 118, "magnetic_order": "none"}, "notes_on_the_results": {"notes": ["By Löwdin's projections, Sn's valence shell holds 1.23 s and 2.98 p electrons, of which the p orbital along the axis of Vzz holds 1.05 electrons, and the two across it 0.97 each on average. These counts move charge from anions to cations, so they compare only between sites with like neighbours, and to about 0.03 electron. In our tests an imbalance of under 0.2 electron followed the gradient poorly. In a few test crystals an s electron was worth about +3.6 mm/s of shift, and a p electron −0.4."]}, "run_times": {"this_property": ["r²SCAN single point with electric field gradients, 2 runs (6 atoms): 19 s (3,888 k-points) and 19 s (1,800 k-points) on 16 vCPUs.", "r²SCAN single point (6 atoms, 784 k-points): 45 s on 4 vCPUs (Intel Xeon).", "Together these used 13 vCPU-minutes."]}}